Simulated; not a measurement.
{"formula": "RbInS2", "space_group": "I4/mcm", "property": "band gap", "method": {"name": "HSE06, without phonons or spin–orbit coupling, but for the values that name the coupling", "program": "dft", "known_error": "In our tests on 150 semiconductors to which it gave 1 to 4 eV, HSE06 missed the measured gap by 0.3 eV on average, and was up to about 1 eV too narrow in ionic ones."}, "caution": "The crystal's structure or ground state is in some doubt; see the notes after the results.", "values": {"band_gap_eV": 3.28, "gap_type": "direct", "valence_top_at": "Γ", "conduction_bottom_at": "Γ", "least_direct_gap_eV": 3.28, "band_gap_with_spin_orbit_eV": 3.25}, "structure": {"cell": {"a": 7.966, "c": 6.753}, "sites": [["Rb", "4a", 0, 0, 0.25], ["In", "4b", 0, 0.5, 0.25], ["S", "8h", 0.1635, 0.6635, 0]], "relaxed_in": "r²SCAN+rVV10", "starting_structure": "a calculated one from the Materials Cloud three-dimensional crystals database, as copied in the data set Massive Atomic Diversity"}, "ground_state": {"method": "r²SCAN+rVV10", "program": "dft", "energy_above_hull_meV_per_atom": 24, "band_gap_eV": 2.7, "magnetic_order": "none"}, "notes_on_the_results": {"notes": ["The gap with spin–orbit coupling is HSE06's, less the 0.03 eV that the coupling takes from the gap in r²SCAN on this structure.", "The remaining notes are on the crystal's structure and ground state.", "The crystal lies 24 meV per atom above another structure of this formula, a measured one (COD 1535651) in space group C2/c."]}, "run_times": {"this_property": ["HSE06 single point with band energies (8 atoms, 45 k-points, bands at 4 k-points): 10 s on 16 vCPUs (AMD EPYC).", "r²SCAN single point, 2 runs (8 atoms): 6 s (45 k-points) and 8 s (192 k-points) on 4 vCPUs (AMD EPYC).", "r²SCAN single point with band energies, 2 runs (8 atoms, 45 k-points): 7 s (bands at 15 k-points) and 9 s (bands at 36 k-points) on 4 vCPUs (AMD EPYC).", "r²SCAN+SOC single point with band energies (8 atoms, 45 k-points, with a search for the band edges over many further k-points): 10 s on 16 vCPUs (AMD EPYC).", "Together these used 7.3 vCPU-minutes.", "Of these, the runs added for a study of the band edges with spin–orbit coupling (methods run: r²SCAN, r²SCAN+SOC) used 4.7 vCPU-minutes.", "A calculation may also rest on runs that weren't added for it."]}}